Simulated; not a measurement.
{"property": "binding energies and charge levels of a defect pair", "host": "diamond", "formula": "C", "space_group": "Fd-3m", "defect": "B on a site of C next to S on a site of C", "symbol": "B_C–S_C", "method": "The defects' values and the gaps are calculated by DFT, and not measured. The main ones are the hybrid HSE06's, with r²SCAN's beside them where those were obtained. The program is the DFT code, a plane-wave PAW code, at 420 eV, with one mean-value k-point in each supercell. In every functional the cell is held at r²SCAN's lattice, and the host's sites and the distances between them are r²SCAN's. At each charge r²SCAN relaxed many starts in the small cell (sites, bonds made or broken, spins and random moves), and the best of those in the main cell. HSE06 then relaxed the best few at the charges that might be stable, with further starts where a carrier might settle on one atom. In the main cell the lowest states' energies add r²SCAN's change from that k-point to a 2×2×2 mesh. Charged cells have Kumagai and Oba's correction (Phys. Rev. B 89, 195205), by our own code, with the static permittivity. Band edges are the perfect crystal's in the same functional, a hybrid's from a coarse mesh plus r²SCAN's change to a fine one, and they aren't shifted to the measured gap. As a check of the size, r²SCAN's lowest structures were relaxed again in the large cell. There is no spin–orbit coupling, dispersion term or vibrational energy. Each run's spin is collinear and fixed. Open shells with no net spin were tried only on dangling bonds in a covalent crystal, or where some moments had turned over by themselves. Holes on separate anions were mostly tried only with parallel spins, so their net spin is undecided.", "known_error": "Against 60 measured levels of pairs, most of them in Si and none a deep one in an oxide, this method's HSE06 missed by 0.09 eV on average and by at most 0.42, so close levels or spins may be in the wrong order, and 14 of the 60 came out metastable or at or beyond a band's edge. Against 18 measured binding energies HSE06 missed by 0.21 eV on average and by at most 0.74, nearly always binding too strongly. Other functionals' values weren't checked against measurements. Levels in wide-gap oxides and nitrides are probably less sure, since they move with the share of exact exchange. The large cell moved about 95% of r²SCAN's levels and bindings by 0.09 eV or less, though it tends to move a layered host's further. Searching 61 defects again, with three times the random moves, found a lower state in HSE06 for 5 of them, by 0.2 to 0.5 eV, and at 7 of 183 stable charges.", "definitions": "The two parts are nearest neighbours of their kinds of site, and an interstitial lies beside its partner or on an atom beside it. A binding energy is the separate parts' energy less the pair's, so it's positive where they attract. At a fixed charge the parts share it in the cheapest way that their counted states allow, which may leave a hole (h⁺) or an electron (e⁻) to the crystal. At a given Fermi level each has its own stable charge, and electrons come and go at that level. A neutral defect is the lowest of its neutral state and its charged ones with their carriers given to the crystal, at the band's edge or self-trapped. Each charge has the lowest sites, shape and spin that were found for it, so a level may join states on unlike sites. Levels are thermodynamic. Stable charges, structures and unlabelled values are HSE06's. A level at or just beyond an edge is of a localised state, and may lie inside the real gap, above all where HSE06's is too narrow. Another functional's values are for the same charges, from its own valence band, and may lie outside its own gap. They're left out where no such state was obtained in it, or its lowest isn't counted. A state isn't counted if a carrier has over 30% of its weight spread on the far half of the atoms, so shallow, hydrogen-like levels are missing, and such a donor or acceptor shows as charged across the gap. Nor is one in which the host breaks down at an extreme charge, by joining its anions with more holes than the parts bring or by further atoms leaving their sites, though most that have a milder charge's shape do count, as do most pairs with v_O at +2. Such states weren't searched in full. A state's energy is its cell's less the perfect cell's, with its electrons exchanged at the valence band's top and no reservoir for its atoms. Its nearest atoms are in Å from its middle. An atom's moment is the spin in its share of the cell, which can be a neighbour's dangling bond's. A small v is a vacancy.", "notes_with_values_in_HSE06_unless_they_name_another_method": ["Some of these results are doubtful; see the notes after them."], "band_gap_eV": {"HSE06": 5.3, "r2SCAN": 4.36}, "binding_energies": {"at_fixed_charge": [{"reaction": "B_C(-1) + S_C(+2) → B_C–S_C(+1)", "binding_eV": {"HSE06": 3.02, "r2SCAN": 2.96, "r2SCAN_in_the_large_cell": 2.97}}, {"reaction": "B_C(-1) + S_C(+1) → B_C–S_C(0)", "binding_eV": {"HSE06": 1.69, "r2SCAN": 1.66, "r2SCAN_in_the_large_cell": 1.69}}, {"reaction": "B_C(-1) + S_C(0) → B_C–S_C(-1)", "binding_eV": {"HSE06": 0.65, "r2SCAN": 0.68, "r2SCAN_in_the_large_cell": 0.71}}], "by_fermi_level_in_HSE06": [{"fermi_level": "the valence band's top", "reaction": "B_C(-1) + S_C(+2) → B_C–S_C(+1)", "binding_eV": {"HSE06": 3.02}}, {"fermi_level": "mid-gap", "reaction": "B_C(-1) + S_C(+1) → B_C–S_C(+1) + e⁻", "binding_eV": {"HSE06": 2.84}}, {"fermi_level": "the conduction band's bottom", "reaction": "B_C(-1) + S_C(-1) → B_C–S_C(-1) + e⁻", "binding_eV": {"HSE06": 0.56}}], "between_neutral_defects_in_HSE06": {"binding_eV": {"HSE06": 5.46}, "with_their_carriers_in_the_crystal": ["B_C(-1)"]}, "further_apart_in_r2SCAN": {"charge": 1, "about": "Some pairings beyond nearest neighbours, on the nearest pair's kinds of site, each relaxed once at its spin, with no search. A negative energy means that it's bound more strongly.", "pairings": [{"sites_apart_Å": 2.52, "energy_above_the_nearest_pair_eV": {"r2SCAN": 0.86}}, {"sites_apart_Å": 2.95, "energy_above_the_nearest_pair_eV": {"r2SCAN": 1.26}}, {"sites_apart_Å": 3.56, "energy_above_the_nearest_pair_eV": {"r2SCAN": 1.51}}]}}, "stable_charges_in_HSE06": [1, 0, -1], "charge_transition_levels": [{"transition": "(+1/0)", "above_valence_band_eV": {"HSE06": 3.8, "r2SCAN": 3.17, "r2SCAN_in_the_large_cell": 3.15}, "below_conduction_band_in_HSE06_eV": 1.51}, {"transition": "(0/-1)", "above_valence_band_eV": {"HSE06": 4.8, "r2SCAN": 4.26, "r2SCAN_in_the_large_cell": 4.19}, "below_conduction_band_in_HSE06_eV": 0.5}], "parts_alone": {"B_C": {"stable_charges_in_HSE06": [-1], "charge_transition_levels": []}, "S_C": {"stable_charges_in_HSE06": [2, 1, 0, -1], "charge_transition_levels": [{"transition": "(+2/+1)", "above_valence_band_eV": {"HSE06": 2.47, "r2SCAN": 1.88, "r2SCAN_in_the_large_cell": 1.86}, "below_conduction_band_in_HSE06_eV": 2.84}, {"transition": "(+1/0)", "above_valence_band_eV": {"HSE06": 3.76, "r2SCAN": 3.28, "r2SCAN_in_the_large_cell": 3.21}, "below_conduction_band_in_HSE06_eV": 1.54}, {"transition": "(0/-1)", "above_valence_band_eV": {"HSE06": 5.21, "r2SCAN": 4.43, "r2SCAN_in_the_large_cell": 4.38}, "below_conduction_band_in_HSE06_eV": 0.09}]}}, "states": [{"method": "HSE06, with r²SCAN's change to the finer mesh in its energy", "charge": 1, "stable_for_fermi_levels_eV": [0.0, 3.8], "net_spin_μB": 0, "structure": "One B lies on a 4-fold site of C, with 3 C at 1.56 Å and 1 S at 1.73 Å. One S lies on a 4-fold site of C, with 3 C at 1.70 Å and 1 B at 1.73 Å. Those two atoms are 1.73 Å apart.", "energy_eV": {"HSE06": -552.93}, "of_which_Kumagai_Oba_correction_eV": 0.404, "nearest_atoms": ["B 0.50 -0.50 0.50", "S -0.50 0.50 -0.50", "C -0.54 -1.32 1.32", "C 1.32 0.54 1.32", "C 1.32 -1.32 -0.54", "C 0.46 1.49 -1.49", "C -1.49 -0.46 -1.49", "C -1.49 1.49 0.46"]}, {"method": "HSE06, with r²SCAN's change to the finer mesh in its energy", "charge": 0, "stable_for_fermi_levels_eV": [3.8, 4.8], "net_spin_μB": 1, "structure": "One B lies on a 4-fold site of C, with 3 C at 1.55 to 1.56 Å and 1 S at 1.73 Å. One S lies on a 4-fold site of C, with 3 C at 1.71 to 1.75 Å and 1 B at 1.73 Å. Those two atoms are 1.73 Å apart. Its largest moments, in μB, are 0.35 on S, 0.14 on C and 0.13 on C.", "energy_eV": {"HSE06": -549.132}, "of_which_Kumagai_Oba_correction_eV": 0, "nearest_atoms": ["B 0.48 -0.48 0.54", "S -0.48 0.48 -0.54", "C 1.31 -1.31 -0.47", "C -0.55 -1.31 1.37", "C 1.31 0.55 1.37", "C -1.58 -0.51 -1.40", "C 0.51 1.58 -1.40", "C -1.48 1.48 0.48"]}, {"method": "HSE06, with r²SCAN's change to the finer mesh in its energy", "charge": -1, "stable_for_fermi_levels_eV": [4.8, 5.3], "net_spin_μB": 0, "structure": "One S lies on a 4-fold site of C, with 3 C at 1.73 to 1.75 Å and 1 B at 1.76 Å. One B lies on a 4-fold site of C, with 3 C at 1.55 to 1.57 Å and 1 S at 1.76 Å. Those two atoms are 1.76 Å apart.", "energy_eV": {"HSE06": -544.328}, "of_which_Kumagai_Oba_correction_eV": 0.205, "nearest_atoms": ["S -0.47 0.47 -0.57", "B 0.47 -0.47 0.57", "C 1.33 -1.33 -0.39", "C -0.52 -1.33 1.44", "C 1.33 0.52 1.44", "C 0.61 1.62 -1.28", "C -1.62 -0.61 -1.28", "C -1.43 1.43 0.54"], "next_state_found": {"method": "HSE06, with r²SCAN's change to the finer mesh in its energy", "higher_by_eV": {"HSE06": 0.22}, "net_spin_μB": 0, "structure": "One B lies on a 4-fold site of C, with 3 C at 1.55 to 1.56 Å and 1 S at 1.71 Å. One S lies on a 4-fold site of C, with 3 C at 1.66 to 2.06 Å and 1 B at 1.71 Å. Those two atoms are 1.71 Å apart."}}, {"method": "HSE06, with r²SCAN's change to the finer mesh in its energy", "charge": -2, "stable_for_fermi_levels_eV": null, "net_spin_μB": 1, "structure": "One B lies on a 4-fold site of C, with 3 C at 1.56 to 1.58 Å and 1 S at 1.76 Å. One S lies on a 4-fold site of C, with 3 C at 1.73 to 1.95 Å and 1 B at 1.76 Å. Those two atoms are 1.76 Å apart. Its largest moments, in μB, are 0.28 on C and 0.26 on S.", "energy_eV": {"HSE06": -538.06}, "of_which_Kumagai_Oba_correction_eV": 0.977}], "search": {"charges_tried": [-3, -2, -1, 0, 1, 2, 3], "r2SCAN_relaxations_in_the_small_cell": 234, "r2SCAN_relaxations_in_the_main_cell": 11, "HSE06_relaxations": 5}, "host_crystal": {"lattice": "relaxed in r²SCAN", "primitive_cell_Å": ["0.0000 1.7800 -1.7800", "-1.7800 -1.7800 0.0000", "0.0000 1.7800 1.7800"], "atoms_Å": ["C -1.3350 0.4450 -1.3350", "C -0.4450 1.3350 1.3350"], "static_permittivity_in_r2SCAN_xx_yy_zz": [5.8, 5.8, 5.8], "supercells": {"small": {"atoms": 96, "nearest_image_Å": 8.7}, "main": {"atoms": 216, "nearest_image_Å": 10.7, "matrix": [[-3, 0, 3], [-3, 0, -3], [-3, -6, -3]], "k_point": [0.23, -0.23, -0.25]}, "large": {"atoms": 512, "nearest_image_Å": 14.2}}}, "notes_on_the_results": {"notes_with_values_in_HSE06_unless_they_name_another_method": ["B_C(0) has a state whose carrier is too diffuse for this cell (32% of it is on the far half of the atoms), which isn't counted. As the cell gives it, it would be stable by up to 0.30 eV, so a level near that band may be missing."]}, "run_times": ["search of many r²SCAN relaxations, four at a time, in the small cell, 11 runs (96 atoms): 124 to 680 s each on 16 vCPUs (AMD EPYC).", "r²SCAN relaxation, in the main cell, 15 runs: 29 to 228 s each on 8 vCPUs (AMD EPYC).", "HSE06 band edges, in the primitive cell (2 atoms): 8 s on 32 vCPUs (AMD EPYC).", "r²SCAN band edges, in the primitive cell, 2 runs (2 atoms): 6 to 27 s each on 32 vCPUs (AMD EPYC).", "HSE06 relaxation, in the main cell, 6 runs: 4 to 15 s each on one H100.", "r²SCAN single point, in the main cell on 2×2×2 k-points, 15 runs: 35 to 141 s each on 16 vCPUs (AMD EPYC).", "r²SCAN single point, in the main cell, 5 runs: 20 to 43 s each on 8 vCPUs (AMD EPYC).", "r²SCAN relaxation, in the large cell: 44 s on 32 vCPUs (AMD EPYC).", "r²SCAN relaxation, in the large cell, 3 runs: 6 to 14 s each on one H100."]}